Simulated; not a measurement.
{"fragment": "CH3O", "formula": "CH3O", "covered_by": "dmpd*, 2 in the cell, or 1.2 a nm²", "abbreviations": {"dmpd": "2,4-dimethylpentadienyl, C7H11"}, "face": "Ru(10-15)", "about": "Part of a network of reactions for the thermal atomic layer deposition of Ru on itself. The slab was cut from the crystal at rev-vdW-DF2's lattice (a = 2.711, c = 4.276 Å), and is 7.2 Å thick, with its lowest 50% of atoms held. It has narrow (0001) terraces, between steps of both close-packed sorts. In rev-vdW-DF2's tests of this slab with Cl, CO and an adatom, a finer k-mesh than the energies' moved an energy of adsorption by up to 0.01 eV (0.6%), a wider cell (where the site was the same) by 0.01 eV (0.6%), and more held layers by 0.13 eV (7.0%), where the percentages are of those energies' mean size.", "method": "Plane-wave PAW DFT in our DFT code. rev-vdW-DF2 made the structures and vibrations, from starts that learned potentials proposed, and r²SCAN+rVV10, optB88-vdW and RPBE are single points on those structures. optB88-vdW is close kin to rev-vdW-DF2, so their agreement shows little. RPBE has no dispersion, so it binds large fragments too weakly, to the slab and to each other. A star marks what is adsorbed. Energies are electronic, with no zero-point energy unless they say so. PET-MAD ran with D3 dispersion. The slab is Ru100, with its lowest 50 atoms held, in a cell of 1.69 nm² by 25 Å, with a dipole correction. Its k-mesh is 2×2 shifted for structures and 2×2 shifted for energies, which are extrapolated from a Gaussian smearing of 0.2 eV. Each energy had a search for lower electronic states. rev-vdW-DF2's also tested for a magnet, and the other methods have spin only where it found one. In a bond or a structure the slab's atoms are marked (s) and the layer's (l), and z is from the slab's highest atom under the layer alone. Atoms count as bonded within 1.22 times the sum of their covalent radii plus 0.1 Å, and hollows of different stacking aren't told apart. Wavenumbers are with the slab held still, so by the reduced mass the stretch of a bond to one of its atoms is too low, by up to about half where that atom is much the lighter. The layer is held still too, so the stretch of a heavy atom's bond to one of its light atoms can be several times too low. The layer's copies are spectators, and whatever the equation names is added to them. Every structure has that same count, which stay whole on the slab but are arranged anew, and its energy is taken against the layer alone, as its own search arranged it, which needn't be the lowest way. What is added can squeeze the spectators into the rest of a small cell, which can cost more than on a wide face at this coverage. Only a metal atom that is added, bare or in a complex, may bond to spectators, and not if one of its ligands is their like. Any other bond to one counts as another species, and so as another step. Whether such a layer would form, or last at a process's temperature, isn't tested here.", "the_layer_alone_in_rev-vdW-DF2": {"copies_by_their_bonds": {"C to 1 Ru (×3); C to 2 Ru (×2)": 1, "C to 1 Ru (×2); C to 2 Ru (×3)": 1}}, "known_errors": ["Against 9 binding energies of H, O and small molecules on Ru, Rh and Ir, derived from measurements, the mean absolute error was 0.33 eV (29% of the mean size) in rev-vdW-DF2, 0.49 (43%) in r²SCAN+rVV10, 0.33 (29%) in optB88-vdW and 0.29 (25%) in RPBE. In rev-vdW-DF2, all of them were too strong. RPBE's error is mostly that of NH₃ and two alkanes, which it binds too weakly or not at all. In rev-vdW-DF2, 7 differences between them of over 0.2 eV (0.61 on average) were 25% off, and 100% had the right sign. So rev-vdW-DF2 missed our pass mark (0.2 eV and 25%, with differences under 50% off and 85% right in sign). Trends between faces are barely tested. No measured case had a halogen, a precursor or a large ligand, or was on Mo or a compound.", "That check is of clean faces. Among spectators only two values were checked, water's binding among O on Ru and CO's barrier to burning among O on Rh (with 0.44 of a layer, against the measured 0.5), and the mean absolute error was 0.18 eV (20% of the mean size) in rev-vdW-DF2, 0.33 (37%) in r²SCAN+rVV10, 0.18 (21%) in optB88-vdW and 0.27 (30%) in RPBE. These are too few for a pass.", "A lower arrangement may exist. A fragment that is no step's reactant has seldom had such a start.", "Of 161 random states and tops on covered faces, a search twice as long from another seed found one lower by over 0.1 eV for 29 (18%), by 1.12 eV at most, and only a higher one for 25. It found one for 1 of the 2 that had none.", "In 14 random cases with no spin in the narrower cells, VASP's r²SCAN+rVV10 gave the saddles' heights over their two ends within 0.008 eV of this program's on average (1.0% of their mean size), and 0.04 eV at worst."], "search": "The learned potential PET-MAD relaxed 66 starts, and then 32 changes to the lowest. Some were set aside, as it bonded to a spectator (8 starts); a spectator broke up (2 starts); it broke up (1 start). Another learned potential relaxed the lowest again. DFT relaxed 4 of the proposed structures.", "reaction": "CH4(g) + H2O(g) → CH3O* + 1.5 H2(g)", "its_energy_eV": {"covered": {"rev-vdW-DF2": 0.1, "r²SCAN+rVV10": 0.08, "optB88-vdW": -0.02, "RPBE": 0.84, "range": "0.86 eV, 331% of their mean size (0.12 eV without RPBE)", "signs": "too near zero to tell"}, "clean": {"rev-vdW-DF2": -0.03, "r²SCAN+rVV10": -0.05, "optB88-vdW": -0.11, "RPBE": 0.65}}, "rise_from_the_clean_face_eV": {"rev-vdW-DF2": 0.13, "r²SCAN+rVV10": 0.13, "optB88-vdW": 0.1, "RPBE": 0.18, "range": "0.08 eV, 59% of their mean size (0.03 eV without RPBE)", "signs": "agree"}, "in_rev-vdW-DF2": {"bonded": "O to 2 Ru", "bonded_on_the_clean_face": "O to 2 Ru", "bonds_to_the_slab_Å": {"O5–Ru(s)": [2.05, 2.14]}, "own_bonds_Å": {"C1–H2": 1.1, "C1–H3": 1.1, "C1–H4": 1.11, "C1–O5": 1.43}, "bader_charge_e": -0.51, "bader_charges_e": {"C1": 0.48, "H2": 0.01, "H3": 0.0, "H4": 0.02, "O5": -1.02}, "work_function_eV": {"the_layer_alone": 4.01, "with_it": 3.94}, "wavenumbers_cm-1": "78 127 136 195 295 369 986 1111 1131 1399 1418 1421 2859 2936 2973", "to_the_nearest_spectators_Å": ["O5–H(l) 2.47", "H3–H(l) 3.40"], "structure_Å": "C1 0.00 0.00 2.12; H2 -0.44 0.80 2.73; H3 0.37 -0.80 2.79; H4 -0.78 -0.42 1.45; O5 1.09 0.53 1.37; Ru(s) 0.98 1.88 -0.17; Ru(s) 2.21 -0.47 -0.14; H(l) 2.53 -1.29 2.22; H(l) -1.00 -3.88 2.35"}, "notes": ["Some of the clean face's values are from a cell of another width."], "run_times": ["a search for a fragment's layers with the learned potential PET-MAD (190 atoms): 2,740 s on 16 vCPUs (AMD EPYC).", "anneals by molecular dynamics, and relaxations with a learned potential, and not DFT (136 atoms): 121 s on one shared H100.", "relaxations with a learned potential, and not DFT, 2 runs (136 to 141 atoms): 1 to 2 s each on one shared H100.", "rev-vdW-DF2 relaxation of a slab in our DFT code, 8 runs (136 to 141 atoms): 308 to 714 s each on 16 vCPUs (AMD EPYC).", "rev-vdW-DF2 single point on a slab in our DFT code, with a search for lower electronic states, 3 runs (136 to 141 atoms): 202 to 995 s each on 16 vCPUs (AMD EPYC, Intel Xeon).", "a search for a fragment's poses with the learned potential PET-MAD (105 atoms): 179 s on 16 vCPUs (AMD EPYC).", "a search for a fragment's poses among spectators with the learned potential PET-MAD (141 atoms): 354 s on 16 vCPUs (AMD EPYC).", "r²SCAN+rVV10 single point on a slab in our DFT code, with a search for lower electronic states, 2 runs (136 to 141 atoms): 408 to 452 s each on 16 vCPUs (AMD EPYC, Intel Xeon).", "optB88-vdW single point on a slab in our DFT code, with a search for lower electronic states, 2 runs (136 to 141 atoms): 75 to 82 s each on 16 vCPUs (AMD EPYC).", "RPBE single point on a slab in our DFT code, with a search for lower electronic states, 2 runs (136 to 141 atoms): 68 to 82 s each on 16 vCPUs (AMD EPYC).", "rev-vdW-DF2 force constants of an adsorbate by finite differences in our DFT code (141 atoms): 1,338 s on 16 vCPUs (AMD EPYC)."]}